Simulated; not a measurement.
{"formula": "Cu3(AsO4)2", "space_group": "P2_1/c", "property": "band gap", "method": {"name": "HSE06, without phonons or spin–orbit coupling", "program": "dft", "known_error": "In our tests on nine magnetic oxides of copper, HSE06's gap was always wider than the measured one, by 1.4 eV on average."}, "notes": ["Whether the gap is direct is judged in the zone of the magnetic cell, which is twice as large as the crystal's primitive cell and folds its bands.", "Excitations within a partly filled d shell can absorb light far below this gap.", "The remaining notes are on the crystal's structure and ground state.", "A crystal with this formula and space group has been made, but this one began from another, predicted structure, and needn't have the same arrangement of atoms.", "r²SCAN can choose the wrong magnetic order, or give one to a crystal that really has none."], "caution": "The crystal's structure or ground state is in some doubt; see the notes after the results.", "structure": {"cell": {"a": 6.2, "b": 7.821, "c": 6.438, "beta": 109.94}, "sites": [["Cu", "2a", 0, 0, 0], ["Cu", "4e", 0.2687, 0.2373, 0.3912], ["As", "4e", 0.2573, 0.6153, 0.1459], ["O", "4e", 0.028, 0.7436, 0.5592], ["O", "4e", 0.2296, 0.01, 0.8547], ["O", "4e", 0.2493, 0.5038, 0.9216], ["O", "4e", 0.4983, 0.2287, 0.2518]], "relaxed_in": "r²SCAN", "starting_structure": "a calculated one from the Alexandria database"}, "values": {"band_gap_eV": 3.87, "gap_type": "direct", "least_direct_gap_eV": 3.87, "sizes_of_the_largest_moments_within_atomic_spheres_μB": {"Cu": 0.77}}, "ground_state": {"method": "r²SCAN", "program": "dft", "energy_above_hull_meV_per_atom": 16, "band_gap_eV": 1.37, "magnetic_order": "antiferromagnetic"}, "notes_on_the_results": {"notes": ["The remaining notes are on the crystal's structure and ground state.", "The crystal lies 16 meV per atom above another structure of this formula, one from the Materials Project in space group P-1."]}, "run_times": {"this_property": ["HSE06 single point with band energies (52 atoms, 12 k-points, bands at 8 k-points, spin-polarised): 3.5 min on 32 vCPUs (Intel Xeon)."]}}